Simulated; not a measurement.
{"formula": "BiNpBr6", "space_group": "C2/m", "property": "band gap", "method": {"name": "HSE06, without phonons or spin–orbit coupling", "program": "dft", "known_error": "We have no test on such magnets, and in our tests on four magnetic dioxides of actinides HSE06 missed the measured gap by 0.3 eV on average."}, "notes": ["The least direct gap is taken within one spin.", "Spin–orbit coupling, which is left out, may narrow this gap.", "In our tests on 266 insulators with bismuth, it took 0.45 eV off the gap in the median, and up to 1.7.", "HSE06's band edges were sought on its k-mesh, at points where the ground state's bands lie at or near their edges, and where its own levels pointed to a narrower gap. So a place that symmetry doesn't fix is usually taken from those bands, and is only rough.", "HSE06 with spin–orbit coupling isn't set up here for magnets.", "Coordinates of k are in the reciprocal axes of the conventional cell.", "The remaining notes are on the crystal's structure and ground state.", "A partly filled 5f shell has several states in r²SCAN, and a calculation can end in one that is up to 0.1 eV per atom above the lowest, with another gap and another ranking of the magnetic orders.", "The ground state's moments on neptunium are the spins alone, without the orbital moments that spin–orbit coupling brings. The real moments on neptunium, and their order, may be quite different, or they may vanish.", "r²SCAN puts the filled 5f levels of neptunium too high and the empty ones too low, so the real gap may be much wider than r²SCAN's, as it was by 1.5 to 2 eV in our tests of three dioxides.", "The ground state's two gaps alone don't show whether spin–orbit coupling has inverted the bands.", "r²SCAN+rVV10 can choose the wrong magnetic order, or give one to a crystal that really has none."], "caution": "The crystal's structure or ground state is in some doubt; see the notes after the results.", "structure": {"cell": {"a": 7.085, "b": 11.753, "c": 7.084, "beta": 107.7}, "sites": [["Bi", "2a", 0, 0, 0], ["Np", "2d", 0, 0.5, 0.5], ["Br", "4i", 0.2509, 0, 0.7514], ["Br", "8j", 0.2469, 0.1694, 0.249]], "relaxed_in": "r²SCAN+rVV10", "starting_structure": "a calculated one from the Alexandria database"}, "values": {"band_gap_eV": 2.65, "gap_type": "indirect, but nearly direct", "valence_top_at": "zone-boundary point k = (0, 1, 0.5)", "conduction_bottom_at": "near k = (0.27, 1, −0.16)", "least_direct_gap_eV": 2.68, "least_direct_gap_at": "zone-boundary point k = (0.5, 0.5, 0)", "band_gap_with_spin_orbit_eV": null}, "ground_state": {"method": "r²SCAN+rVV10", "program": "dft", "energy_above_hull_meV_per_atom": 77, "band_gap_eV": 1.6, "band_gap_with_spin_orbit_eV": 0.66, "magnetic_order": "ferromagnetic", "kind_of_order_is_decided_in_this_method": false}, "notes_on_the_results": {"notes": ["Both edges belong to the majority spin.", "The remaining notes are on the crystal's structure and ground state.", "The magnetic order is undecided, since the lowest states are too close to rank with confidence.", "The magnetic order is in doubt, since the runs that ranked the orders may have filled the orbitals differently."]}, "run_times": {"this_property": ["HSE06 single point with band energies, 2 runs (8 atoms, 3×3×3 k-mesh, bands at 9 k-points, spin-polarised): 3.1 to 6.2 min each on 16 vCPUs (Intel Xeon).", "PBEsol+U single point, 3 runs (8 atoms, 8 k-points, spin-polarised): 3 to 13 s each on 4 vCPUs (AMD EPYC), summing to 20 s.", "PBEsol+U search for the lowest filling of the orbitals (8 atoms, 8 k-points, spin-polarised, light settings): 12 s on 4 vCPUs (AMD EPYC).", "Together these used 2.5 vCPU-hours."]}}